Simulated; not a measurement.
{"formula": "CaVP4O12", "space_group": "C2/c", "property": "relaxed structure and formation energy", "method": {"name": "r²SCAN+U (U = 1 eV on V)", "program": "dft", "known_error": "On oxides and halides with a U in our tests, it missed measured formation enthalpies by 0.03 eV per atom and volumes by 1% on average. Its competing phases and elements may have used any of our builds. Put on one zero, their energies agreed within 0.13 meV per atom in nine of ten, but about one magnetic run in fifty ended in another state."}, "notes": ["The hull is built from a list of measured and predicted phases of these elements, in the same method. Most of those were relaxed by a learned potential and then loosely by DFT, which in a few left the potential's cell as it was.", "The energies of the metals with a U, and of O₂, F₂ and Cl₂, each have a shift that is fitted to measured formation enthalpies.", "A label such as P1 counts that element's sites, in the structure's order.", "The formation energy is relative to fcc Ca, V's fitted energy, black P (measured enthalpies usually start from red P or else from white P, which lies higher) and O₂'s fitted energy.", "Our list of phases has no other structure of this formula, so none was compared.", "The relaxed crystal is itself among the listed phases, one from the Materials Project.", "In our tests on oxides, the gap in r²SCAN with a U missed measured ones by 0.5 eV on average, and was about as often too wide as too narrow.", "r²SCAN+U can choose the wrong magnetic order, or give one to a crystal that really has none."], "caution": "Some of these results are doubtful; see the notes after them.", "structure": {"cell": {"a": 12.286, "b": 8.726, "c": 10.083, "beta": 118.83}, "sites": [["Ca", "4e", 0, 0.5491, 0.25], ["V", "4c", 0.25, 0.25, 0], ["P", "8f", 0.0045, 0.2214, 0.4721], ["P", "8f", 0.1908, 0.0034, 0.6947], ["O", "8f", 0.0379, 0.3607, 0.4178], ["O", "8f", 0.0534, 0.2394, 0.9265], ["O", "8f", 0.0841, 0.1164, 0.1703], ["O", "8f", 0.1256, 0.1168, 0.5534], ["O", "8f", 0.2119, 0.4198, 0.8276], ["O", "8f", 0.2311, 0.0834, 0.8393]], "relaxed_in": "r²SCAN+U (U = 1 eV on V)", "before_relaxation": {"source": "a calculated one from the Materials Project", "space_group": "C2/c", "cell": {"a": 12.417, "b": 8.779, "c": 10.384, "beta": 118.63}, "sites": [["Ca", "4e", 0, 0.5444, 0.25], ["V", "4c", 0.25, 0.25, 0], ["P", "8f", 0.0052, 0.2243, 0.4761], ["P", "8f", 0.1885, 0.0083, 0.6928], ["O", "8f", 0.0298, 0.3612, 0.4111], ["O", "8f", 0.0541, 0.2469, 0.9266], ["O", "8f", 0.0737, 0.1035, 0.1532], ["O", "8f", 0.1333, 0.1359, 0.5652], ["O", "8f", 0.2158, 0.4226, 0.8304], ["O", "8f", 0.2268, 0.0776, 0.8388]]}}, "values": {"formation_energy_eV_per_atom": -2.632, "energy_above_hull_meV_per_atom": 10, "band_gap_eV": 2.99, "gap_is_direct": true, "least_direct_gap_eV": 2.99, "density_g_per_cm3": 2.85, "volume_Å3_per_atom": 13.15, "magnetic_order": "ferromagnetic", "kind_of_order_is_decided_in_this_method": false, "net_moment_μB_per_formula_unit": 3.0, "dimensions_of_bonding": 3, "is_polar": false, "nearest_neighbours_Å": {"P–O": 1.47, "V–O": 2.1, "Ca–O": 2.24}, "neighbours": {"Ca": "6 O (2 at 2.24, 2 at 2.35 and 2 at 2.42 Å) [CaO₆ octahedron, angles 79 to 97°]", "V": "6 O (2 at 2.10 and 4 at 2.16 Å) [VO₆ octahedron]", "P1 and P2": "4 O at 1.47 to 1.61 Å", "O1": "1 P at 1.47 Å and 1 Ca at 2.24 Å", "O2 and O5": "1 P at 1.51 Å, 1 V at 2.16 Å and 1 Ca at 2.35 to 2.42 Å", "O3 and O4": "2 P at 1.59 to 1.61 Å (131 to 139° apart)", "O6": "1 P at 1.47 Å and 1 V at 2.10 Å (P–O–V 162°)"}, "shortest_distances_of_other_pairs_Å": {"Ca–V": 3.38}, "lowest_mixture_of_other_formulas": [{"formula": "CaP2O6", "space_group": "Cc", "share_of_atoms": 0.35, "formation_energy_eV_per_atom": -2.82}, {"formula": "CaV2(P2O7)2", "space_group": "P-1", "share_of_atoms": 0.35, "formation_energy_eV_per_atom": -2.69, "structure_is_by_analogy": true}, {"formula": "VP3O9", "space_group": "Cc", "share_of_atoms": 0.289, "formation_energy_eV_per_atom": -2.471, "structure_is_from": "the Materials Project"}, {"formula": "P", "share_of_atoms": 0.011}], "energy_above_that_mixture_meV_per_atom": 10}, "notes_on_the_results": {"notes": ["DFT reaches this structure both by itself and after a learned potential has taken the relaxation's first steps. No distortion of lower symmetry was looked for, except any that an order of spins or orbitals brings, so the crystal may be unstable against one.", "The lowest orders that were compared lie within 1 meV per magnetic atom of each other, so in this method the crystal would order only below about 10 K, if at all, unless other pairs of spins couple more strongly.", "Through its 6 O, Ca shares edges with 2 V, and corners with 6 P. Through its 6 O, V shares edges with 2 Ca, and corners with 6 P. Through its 4 O, P1 shares corners with 2 Ca, 1 V and 2 P (P–O–P 131 to 139°). Through its 4 O, P2 shares corners with 1 Ca, 2 V and 2 P (P–O–P 131 to 139°).", "The magnetic order is undecided, since the lowest states are too close to rank with confidence.", "The gap depends on the order: in r²SCAN+U and on the same k-points, another state, with opposed spins and no net moment, has a gap that is 0.15 eV wider.", "Occupations of the d shells' natural orbitals, out of 1 for each spin, with U = 1 eV on V: V, majority 0.99 × 3, 0.12 × 2 and minority 0.11, 0.10, 0.03 × 2, 0.02.", "The band gap is direct, at Γ. Both edges of the gap belong to the majority spin. The valence bands are as high at the zone-boundary point k = (1, 0, 0), to within 0.01 eV. Here k is in the reciprocal axes of the conventional cell."]}, "run_times": {"relaxation_and_ground_state": ["The learned potential PET-OMat, first guess at the structure, which DFT may not use (36 atoms): 14 s on 4 vCPUs (Intel Xeon).", "r²SCAN+U single point, 14 runs (spin-polarised): from 8 s (36 atoms, 18 k-points) to 38 s (36 atoms, 84 k-points) on 16 vCPUs (AMD EPYC), summing to 4.1 min.", "r²SCAN+U single point (36 atoms, 18 k-points, light settings): 18 s on 4 vCPUs (AMD EPYC).", "r²SCAN+U relaxation, 2 runs (36 atoms, spin-polarised): 21 s (16 k-points, 7 steps) and 28 s (18 k-points, 8 steps) on 16 vCPUs (AMD EPYC).", "r²SCAN+U single point with band energies, 2 runs (36 atoms, 84 k-points, spin-polarised): 27 s (bands at 20 k-points) and 55 s (bands at 67 k-points) on 16 vCPUs (AMD EPYC).", "Together these used 1.7 vCPU-hours."]}}